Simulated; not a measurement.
{"molecule": "AlMe2(SMe)", "what": "The cross section and rate for the ionisation of (methanethiolato)dimethylaluminium by electrons, with its polarisability, in the gas", "formula": "C3H9AlS", "ligands": {"Me": "methyl", "SMe": "methanethiolato"}, "about": "Each species is calculated as one molecule in vacuum, in its lowest form found. Molecules are chosen to fill series, and some have never been made.", "series": ["The ions of MMe2(SMe), in the gas", "The ions of Al(SMe)X2, in the gas", "The ions of AlMe2X, in the gas"], "method": {"structure": "The lowest form found of the neutral, a singlet, from starts that the learned potential OrbMol-v2 proposed. It was relaxed in ωB97X-D3(BJ), in PySCF.", "cross_section": "The binary-encounter-Bethe (BEB) model of Kim and Rudd (Phys. Rev. A 50, 3954), a formula with no fitted constant, on the binding and kinetic energies of Hartree–Fock orbitals from PySCF 2.15.1. Those are in def2-TZVP. The level with the largest share (96%) of the orbital that ωB97X-D3(BJ)'s ion lacks is moved to ωB97M-V's vertical ionisation energy, as is any that lies above that, and the others keep Hartree–Fock's energies, which are often too deep. The rates depend strongly on those levels, so they're rougher than the peak. It's the total over all the ions that a collision gives, but leaves out excitation followed by autoionisation. Orbitals of like energies are listed together. Atoms beyond Ne have that basis uncontracted, and SBKJC core potentials, after Huo and Kim (Chem. Phys. Lett. 319, 576). Ionisation from those cores is left out.", "on_G₀W₀'s_levels": "The same sum, on ωB97X-D3(BJ)'s orbitals in that basis, with their binding energies from PySCF's G₀W₀ (density-fitted, by analytic continuation), and with no level moved. Each estimates a band of the photoelectron spectrum, without spin–orbit coupling, though beyond about 20 eV a real band often breaks up into satellites. Levels that DFT puts deeper than 40 eV only keep DFT's energies, and are marked so. A level's make-up is Löwdin's, in the free atoms' orbitals.", "dipole_and_polarisability": "ωB97M-V without its VV10 term, in PySCF, with all electrons in x2c-TZVPPall and diffuse functions. The polarisability is the electronic part alone, from the dipole in small static fields."}, "checks_against_measurements": ["On 13 measured peak cross sections of main-group molecules (etchants, CO2 and halides of Si, Ga, Ge and Sn), BEB on Hartree–Fock's levels is off by a mean of 1.54 Å² (20.6%), and it misses the limits that were set beforehand (20% in values, 50% in their differences, and 85% of those with the right sign). Its mean signed error is -9.8%, and its largest is 3.71 Å². Its differences between related molecules are 38% off, and 10 of the 11 that are clearly not zero have the right sign. On those 13, BEB on G₀W₀'s levels is off by 22.7%, and misses the limits too. On 7 more (alcohols, oxides of nitrogen and C2H2), which are too few to judge, the two are off by 12.5% and 20.6%, or 16.1% and 19.5% with a rough value for SiMe4.", "The rates, and the cross sections away from the peak, aren't checked.", "On 240 measured photoelectron bands up to 20 eV, of 50 small closed-shell molecules with no metal (matched in order), G₀W₀ is off by a mean of 0.24 eV (1.6%) and at most 1.0 eV, which passes the limit of 3% that was set beforehand. On 58 measured first bands of closed shells, many with heavy atoms, G₀W₀ is off by a mean of 0.15 eV (1.3%) and at most 0.5 eV, which passes the limit of 3% that was set beforehand. Radicals' aren't checked.", "On 16 measured polarisabilities (of hydrides, halides, three metallocenes and OsO4), ωB97M-V is off by a mean of 0.31 Å³ (3.6%), which passes the limit of 6% that was set beforehand, as do its trends. It had no case like this one, so this counts as unchecked."], "vertical_ionisation_energy_eV": {"ωB97M-V": 9.02, "PBE0-D3(BJ)": 8.92, "r²SCAN-D4": 8.86, "B2GP-PLYP-D3(BJ)": 8.98, "CCSD(T)": 9.11}, "Hartree–Fock_orbitals_[binding_eV,kinetic_eV,electrons]": [[9.5, 18.6, 2, "moved to the ionisation energy"], [10.4, 22.1, 2], [11.0, 27.2, 2], [12.8, 23.8, 2], [14.1, 22.0, 2], [14.7, 24.7, 8], [16.0, 24.0, 4], [22.7, 22.0, 2], [25.0, 31.8, 4], [27.7, 23.8, 2], [305.2, 435.9, 6]], "BEB_cross_section_Å²": {"10 eV": 0.226, "12 eV": 1.03, "15 eV": 2.7, "20 eV": 6.55, "30 eV": 11.6, "50 eV": 15.2, "70 eV": 15.7, "100 eV": 14.9, "200 eV": 11.4, "500 eV": 6.45, "1000 eV": 3.85}, "its_peak": {"eV": 66, "Å²": 15.7}, "BEB_rate_coefficient_for_Maxwellian_electrons_m³_per_s": {"kT = 2 eV": {"value": 5.3e-16, "with_the_methods'_highest_and_lowest_ionisation_energies": [5.1e-16, 5.6e-16]}, "kT = 3 eV": {"value": 3.9e-15, "with_the_methods'_highest_and_lowest_ionisation_energies": [3.8e-15, 4.1e-15]}, "kT = 5 eV": {"value": 2.4e-14, "with_the_methods'_highest_and_lowest_ionisation_energies": [2.4e-14, 2.4e-14]}, "kT = 10 eV": {"value": 1.2e-13, "with_the_methods'_highest_and_lowest_ionisation_energies": [1.2e-13, 1.2e-13]}}, "on_G₀W₀'s_levels": {"G₀W₀_levels_[binding_eV,kinetic_eV,electrons,make-up]": [[9.2, 19.0, 2, "85% S 3p"], [10.0, 22.8, 2, "64% S 3p, 21% C 2p"], [10.4, 27.8, 2, "73% C 2p"], [12.2, 24.0, 2, "45% C 2p, 30% S 3p"], [13.4, 24.1, 2, "54% C 2p, 22% H 1s"], [13.9, 24.8, 8, "58% C 2p, 34% H 1s"], [15.0, 23.9, 4, "55% C 2p, 30% H 1s"], [20.0, 23.4, 2, "38% S 3s, 20% H 1s"], [22.0, 32.5, 4, "52% C 2s, 38% H 1s"], [23.9, 23.5, 2, "34% C 2s, 32% S 3s"], [279.2, 435.5, 6, "99% C 1s", "DFT's"]], "BEB_cross_section_Å²": {"10 eV": 0.171, "12 eV": 1.15, "15 eV": 3.21, "20 eV": 7.44, "30 eV": 13.0, "50 eV": 16.7, "70 eV": 17.1, "100 eV": 16.1, "200 eV": 12.2, "500 eV": 6.91, "1000 eV": 4.12}, "its_peak": {"eV": 64, "Å²": 17.2}, "BEB_rate_coefficient_for_Maxwellian_electrons_m³_per_s": {"kT = 2 eV": 5.9e-16, "kT = 3 eV": 4.5e-15, "kT = 5 eV": 2.7e-14, "kT = 10 eV": 1.3e-13}, "agreement": "Its first level, at 9.21 eV, is 2% above ωB97M-V's vertical ionisation energy. Its peak is 9% above that on Hartree–Fock's levels, and its rate at kT = 3 eV is 14% above theirs."}, "in_ωB97M-V": {"dipole_moment_D": 1.64, "mean_polarisability_Å³": 13.0}, "atoms_in_ωB97X-D3(BJ)_Å": "Al 0.000 0.000 0.000; C 1.513 0.528 -1.104; H 1.290 0.472 -2.181; H 2.391 -0.111 -0.907; H 1.823 1.564 -0.879; C -0.004 -0.018 1.950; H -0.669 0.769 2.348; H -0.376 -0.975 2.352; H 1.000 0.158 2.369; C -2.933 -1.003 0.346; S -1.822 -0.593 -1.036; H -2.993 -0.183 1.074; H -3.935 -1.174 -0.070; H -2.607 -1.918 0.859", "run_times": ["ωB97X-D3(BJ) relaxations of a neutral species, with its vibrations, and its single points in four functionals and with spin–orbit coupling, and its ions at that structure, its Hartree–Fock orbitals and its dipole in small fields, in PySCF (14 atoms): 400 s on 4 vCPUs (Intel Xeon).", "ωB97X-D3(BJ) single points of a neutral and its cation, with the neutral's Hartree–Fock orbitals and G0W0 levels, in PySCF (14 atoms): 89 s on 4 vCPUs (Intel Xeon)."]}